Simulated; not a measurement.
{"formula": "YTiGe", "space_group": "P4/nmm", "property": "a calculation that gave no result", "of": {"calculation": "the spins' linear response", "settings": {"transition": "Curie", "functional": "r2SCAN"}}, "method": {"name": "the spins' linear response, for the crystal as relaxed in r²SCAN", "program": "dft"}, "notes": ["The remaining notes are on the crystal's structure and ground state.", "r²SCAN can give a metal moments that are too large, or that the real one lacks, and can choose the wrong order."], "structure": {"origin_choice": 2, "cell": {"a": 4.044, "c": 7.738}, "sites": [["Y", "2c", 0.25, 0.25, 0.3481], ["Ti", "2a", 0.75, 0.25, 0], ["Ge", "2c", 0.25, 0.25, 0.7593]], "relaxed_in": "r²SCAN", "starting_structure": "a measured one from the Crystallography Open Database"}, "ground_state": {"method": "r²SCAN", "program": "dft", "energy_above_hull_meV_per_atom": 0, "magnetic_order": "ferromagnetic"}, "notes_on_the_results": {"notes": ["The calculation in r²SCAN gave no ordering temperature. The response couldn't be completed, as happens where a moment dies on the finer mesh or the state is unstable, so there are no values."]}, "run_times": {"this_calculation": ["r²SCAN single point (6 atoms, 128 k-points, spin-polarised, light settings): 15 s on 4 vCPUs (Intel Xeon).", "r²SCAN single point with exchange couplings, stopped by an error (6 atoms, 864 k-points, spin-polarised): 2.9 min on 16 vCPUs (AMD EPYC).", "Together these used 48 vCPU-minutes."]}}